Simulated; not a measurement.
{"formula": "AgGa6Al3", "space_group": "Cmc2_1", "property": "plasma frequency and Fermi velocity", "method": {"name": "r²SCAN", "program": "The DFT code and BoltzTraP2 26.3.1", "known_error": "In our tests on 28 metals, its plasma frequencies missed the measured ones by 13% in the median and were mostly too high, most of all in the magnets Fe and FeSn, at 1.7 and 2.6 times the measured."}, "notes": ["BoltzTraP2 interpolated the bands from 4928 irreducible k-points. The sums over the Fermi surface are at 300 K, without spin–orbit coupling. The plasma frequency is Drude's, unscreened. All electrons are taken to have one mean free path λ, which isn't calculated. Correlations that make electrons heavier are left out."], "structure": {"cell": {"a": 8.355, "b": 14.692, "c": 6.135}, "sites": [["Ag", "4a", 0, 0.1738, 0], ["Ga", "4a", 0, 0.0326, 0.3037], ["Ga", "4a", 0, 0.2379, 0.3934], ["Ga", "8b", 0.1765, 0.4786, 0.8391], ["Ga", "8b", 0.203, 0.2934, 0.7883], ["Al", "4a", 0, 0.3984, 0.5362], ["Al", "8b", 0.1673, 0.1165, 0.6517]], "relaxed_in": "r²SCAN", "starting_structure": "a calculated one from the Alexandria database"}, "values": {"plasma_frequency_eV": 4.12, "rms_fermi_velocity_1e5_m_per_s": 6.32, "resistivity_times_mean_free_path_1e-16_ohm_m2": 20.5, "lowest_plasma_frequency_eV": 3.25, "highest_plasma_frequency_eV": 4.93, "resistivity_times_mean_free_path_along_best_axis_1e-16_ohm_m2": 15.3, "resistivity_times_mean_free_path_along_worst_axis_1e-16_ohm_m2": 29.0}, "ground_state": {"method": "r²SCAN", "program": "dft", "energy_above_hull_meV_per_atom": 120, "magnetic_order": "none"}, "notes_on_the_results": {"notes": ["The plasma frequency is 4.93 eV along c, 4.00 along a and 3.25 along b, with a root mean square of 4.12. On their own k-mesh, these sums have 0.31 states per eV and atom at the Fermi level.", "The resistivity times λ is 15.3 × 10⁻¹⁶ Ω m² along c, 21.6 along a and 29.0 along b, with a harmonic mean of 20.5."]}, "run_times": {"this_property": ["r²SCAN single point with band energies, 15 runs (20 atoms, 120 k-points): from 21 s (bands at 45 k-points) to 6.0 min (bands at 1,232 k-points) on 16 vCPUs, summing to 37 min.", "BoltzTraP2, band interpolation and Boltzmann transport, 5 runs (20 atoms, 8 bands): from 4 s (45 irreducible k-points) to 18 s (1,708 irreducible k-points) on 4 vCPUs, summing to 41 s.", "BoltzTraP2, band interpolation and Boltzmann transport (20 atoms, 8 bands, 4,928 irreducible k-points): 83 s on 32 vCPUs (AMD EPYC).", "Together these used 11 vCPU-hours."]}}